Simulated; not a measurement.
{"formula": "BaAu2In2", "space_group": "I4/mmm", "property": "electric field gradients and quadrupole couplings", "method": {"name": "r²SCAN", "program": "dft", "known_error": "These runs use's own PAW data, which differ from the ground state's."}, "notes": ["The gradients are for atoms at rest. Vzz is the tensor's principal value of largest size. A coupling is the size of eQVzz/h, for the isotope's tabulated quadrupole moment Q (Stone, IAEA, INDC(NDS)-0833, 2021).", "Spin–orbit coupling is left out, which can move the gradients at and beside Au and In. In our tests it moved some heavy elements' by next to nothing, and Bi's in Bi₂Se₃ by over half."], "caution": "Some of these results are doubtful; see the notes after them.", "structure": {"cell": {"a": 4.642, "c": 12.181}, "sites": [["Ba", "2a", 0, 0, 0], ["Au", "4e", 0, 0, 0.3839], ["In", "4d", 0, 0.5, 0.25]], "relaxed_in": "r²SCAN", "starting_structure": "a calculated one from the Alexandria database"}, "values": {"sites": {"Ba": {"Vzz_1e21_V_per_m2": 7.2, "asymmetry": 0.0, "isotope": "137Ba", "quadrupole_coupling_size_MHz": 41.1, "highest_NQR_line_MHz": 20.5}, "Au": {"Vzz_1e21_V_per_m2": -8.89, "asymmetry": 0.0, "Vzz_axis": "along c (towards a neighbouring Au)", "isotope": "197Au", "quadrupole_coupling_size_MHz": 118, "highest_NQR_line_MHz": 58.8}, "In": {"Vzz_1e21_V_per_m2": -4.13, "asymmetry": 0.0, "isotope": "115In", "quadrupole_coupling_size_MHz": 77.0, "highest_NQR_line_MHz": 12.8}}}, "ground_state": {"method": "r²SCAN", "program": "dft", "energy_above_hull_meV_per_atom": 10, "magnetic_order": "none"}, "notes_on_the_results": {"notes": ["By Löwdin's projections in the DFT code, Au's d orbitals hold 9.66 electrons, and dxy + dx²−y² − (dxz + dyz)/2 − dz² is −0.03, with z along the axis of Vzz. These counts move charge from anions to cations, so they compare only between sites with like neighbours, and to about 0.03 electron. A positive imbalance makes Vzz more positive, but uneven p orbitals, which aren't counted, often outweigh it.", "The gradient at Au is less sure than the known error says. Those of linear gold(I) were 11 to 38% too small, and those of square-planar gold(III) up to 1.9 mm/s off, most of all where the measured one is near zero.", "At Ba and In, a coarser mesh of k-points may change the gradient by up to a quarter, or by 0.04 × 10²¹ V/m² where it is small.", "The remaining notes are on the crystal's structure and ground state.", "The crystal lies 10 meV per atom above another structure of this formula, a measured one (COD 4308151) in space group Pnma."]}, "run_times": {"this_property": ["r²SCAN single point with electric field gradients (5 atoms, 3,087 k-points): 60 s on 4 vCPUs (Intel Xeon).", "r²SCAN single point with electric field gradients on a coarser k-mesh as a check (5 atoms, 1,600 k-points): 20 s on 4 vCPUs (Intel Xeon).", "r²SCAN single point (5 atoms, 800 k-points): 15 s on 4 vCPUs (AMD EPYC).", "Together these used 6.3 vCPU-minutes."]}}